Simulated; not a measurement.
{"formula": "K2PmDySe4", "space_group": "P2/m", "property": "band gap", "method": {"name": "HSE06, without phonons or spin–orbit coupling", "program": "our DFT code", "known_error": "In our tests on six semiconductors with 4f electrons in the core, HSE06's gap was narrower than the measured one, mostly an edge of absorption, by 0.35 eV on average and by up to 0.6."}, "notes": ["Real 4f levels can lie within the gap, and absorb light below it.", "Coordinates of k are in the reciprocal axes of the conventional cell.", "The remaining notes are on the crystal's structure and ground state.", "Pm and Dy are calculated as trivalent, with their 4f electrons held in the core, so those moments and levels are left out. Their PAW files are pslibrary's, regenerated with an added f projector that was set by agreement with VASP."], "structure": {"cell": {"a": 7.317, "b": 4.224, "c": 7.944, "beta": 107.87}, "sites": [["K", "1a", 0, 0, 0], ["K", "1e", 0.5, 0.5, 0], ["Pm", "1f", 0, 0.5, 0.5], ["Dy", "1g", 0.5, 0, 0.5], ["Se", "2m", 0.2433, 0, 0.7116], ["Se", "2n", 0.2697, 0.5, 0.2913]], "relaxed_in": "r²SCAN+rVV10", "starting_structure": "a calculated one from the Alexandria database"}, "values": {"band_gap_eV": 2.64, "gap_type": "direct", "valence_top_at": "Γ", "conduction_bottom_at": "Γ", "least_direct_gap_eV": 2.64}, "ground_state": {"method": "r²SCAN+rVV10", "program": "our DFT code", "energy_above_hull_meV_per_atom": 3, "band_gap_eV": 2.17, "magnetic_order_without_4f_moments": "none"}, "notes_on_the_results": {"notes": ["The conduction bands are as low at the zone-boundary point k = (0.5, 0.5, −0.5), to within 0.01 eV."]}, "run_times": {"this_property": ["Our DFT code, HSE06 single point with band energies (8 atoms, 48 k-points, bands at 3 k-points): 1.7 min on 16 vCPUs (Intel Xeon)."]}}